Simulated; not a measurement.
{"formula": "Ba2AgP", "space_group": "R-3m", "property": "refractive index and optical absorption", "method": {"name": "r²SCAN+rVV10 by independent particles, moved to HSE06's gap, without excitons, local fields, phonons or spin–orbit coupling", "program": "dft", "known_error": "In our tests on 54 crystals with direct gaps over 1.2 eV, it missed the refractive index measured below the gap by 3% on average, while Abbe numbers were about a quarter too high, and absorption near the edge was often only half the measured."}, "notes": ["The onsets share the error of HSE06's gap. In our tests on 80 compounds of Cu or Ag, HSE06 missed the measured gap by 0.35 eV on average, and was usually too narrow.", "Coordinates of k are in the reciprocal axes of the conventional cell."], "caution": "The crystal's structure or ground state is in some doubt; see the notes after the results.", "structure": {"cell": {"a": 4.685, "c": 23.815}, "sites": [["Ba", "6c", 0, 0, 0.2371], ["Ag", "3a", 0, 0, 0], ["P", "3b", 0, 0, 0.5]], "relaxed_in": "r²SCAN+rVV10", "starting_structure": "a calculated one from the Alexandria database"}, "values": {"refractive_index_at_long_wavelengths": 3.03, "electronic_permittivity": 9.15, "refractive_index_at_589_nm": 4.15, "refractive_index_at_589_nm_by_polarisation": {"across c": 4.07, "along c": 4.31}, "birefringence_at_long_wavelengths": 0.018, "birefringence_at_589_nm": 0.248, "abbe_number": null, "onset_of_direct_absorption_at_1_per_μm_eV": 1.27, "onset_above_band_gap_eV": 0.15, "onset_of_direct_absorption_at_10_per_μm_eV": 1.79, "direct_absorption_at_589_nm_per_μm": 22, "efficiency_of_an_ideal_solar_cell_0.5_μm_thick_by_direct_absorption_percent": 27.5}, "ground_state": {"method": "r²SCAN+rVV10", "program": "dft", "energy_above_hull_meV_per_atom": 129, "magnetic_order": "none"}, "notes_on_the_results": {"notes": ["Every transition is moved up by 0.33 eV, which makes the least direct gap 1.26 eV, as in HSE06. The band gap in HSE06 is 1.12 eV, and without phonons nothing is absorbed between the two.", "The transition across r²SCAN+rVV10's least direct gap, at the zone-boundary point k = (0.5, 0, 0.5), is weak: its Kane energy 2|p|²/m is 0.81 eV, as a mean over polarisations (1.1 across c and 0.20 along c). That is summed over the 2 transitions within about 0.03 eV of the lowest. The first transition at that point whose mean Kane energy is 1 eV or more lies 0.55 eV higher.", "Some polarisation reaches 1 per μm at 1.26 eV, and at 1.36 eV all of them do, a spread of 0.10 eV. By axis, it is first reached at 1.26 eV across c and 1.36 eV along c.", "Up to 8 eV, the mean ε₂, smoothed by 0.1 eV, has peaks of 19 at 2.6 eV and 5.6 at 6.8 eV.", "Light of 589 nm lies above the direct gap, so the index there is the real part of a complex one, which we haven't tested and which can change fast with the wavelength. The mean index doesn't rise from 656 nm to 486, where it is 3.87 and 3.82, so it has no Abbe number.", "Sunlight (AM1.5G) offers 43.8 mA/cm² above the band gap of 1.12 eV, of which a film 500 nm thick on a mirror, with no reflection at its front, absorbs 36.4 by direct transitions. With only the radiative loss of a perfect absorber with that gap, a film's efficiency would be 27.5%.", "The remaining notes are on the crystal's structure and ground state.", "At its size, the gap in r²SCAN+rVV10 is typically 20 to 40% too narrow, by our tests, and can be under half the real one."]}, "run_times": {"this_property": ["HSE06 single point with band energies (4 atoms, 108 k-points, bands at 3 k-points): 14 s on 16 vCPUs (AMD EPYC).", "r²SCAN+rVV10 single point with independent-particle optics (4 atoms, 256 k-points, 59 bands, k·p interpolation between the k-points): 24 s on 4 vCPUs (AMD EPYC).", "r²SCAN+rVV10 single point with independent-particle optics (4 atoms, 256 k-points, 1 k-point for the optics, 18 empty bands): 16 s on 4 vCPUs (AMD EPYC).", "Together these used 6.4 vCPU-minutes."]}}